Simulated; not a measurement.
{"formula": "PtF4", "space_group": "Fdd2", "property": "orbital make-up of the electronic states", "method": {"name": "r²SCAN, with Löwdin's projections of the states", "program": "our DFT code", "known_error": "In our tests on 61 crystals, our DFT code and VASP agreed within 0.05 eV on a centre and 1 point on a share nine times in ten, but another choice of orbitals often changes a share by 10 to 60% of itself, and typically moves a centre by 0.1 eV, or by 0.3 for an early metal's d and 0.7 for a metal's p."}, "notes": ["Our DFT code projects the states on free atoms' orbitals, made orthogonal by Löwdin's method, and our own script averages over energy, so counts and shares are approximate.", "A shell's centre is the mean energy of the middle 80% of its filled states, over all its element's atoms, and its marks are the means around their 10% and 90% points. Its count includes its share of the bonds, so a formally empty shell has one too.", "What a shell has below the lowest energy that is counted, as in the 2s bands of N, O and F, is left out, so its count can be short.", "Energies are from the valence-band top, and states are counted down to −12 eV. A shell may have gaps between its marks, so its centre is a mean and needn't be a level. Weight in a distant band can pull a mark far out, and the centre too.", "The shares of the highest filled and the lowest empty state are means over any states that are degenerate with them. Those within 0.3 eV can differ, since a flatter band nearby can outweigh that state.", "The rest of the states lies in shells that aren't named, such as most elements' outer s, or in no orbital, as between the atoms. Most metals' empty p shells aren't projected on, so their neighbours' counts and shares take in part of that weight.", "These states are calculated without spin–orbit coupling, which would split Pt 5d.", "The remaining notes are on the crystal's structure and ground state.", "In our tests on compounds of Rh, Ir, Pd, Pt or Au with oxygen or a halogen, the gap in r²SCAN was typically 30 to 50% narrower than HSE06's, which may itself be too wide.", "With spin–orbit coupling a gap in r²SCAN is usually too narrow, so it needn't be nearer the real one than the gap without."], "structure": {"cell": {"a": 9.288, "b": 9.568, "c": 5.732}, "sites": [["Pt", "8a", 0, 0, 0], ["F", "16b", 0.1181, 0.0857, 0.7766], ["F", "16b", 0.12, 0.0878, 0.2602]], "relaxed_in": "r²SCAN", "starting_structure": "a measured one from the Crystallography Open Database"}, "values": {"filled_shells": {"Pt 5d": {"electrons_per_atom": 7.4, "centre_eV": -3.49, "lower_mark_eV": -7.2, "upper_mark_eV": -0.3}, "F 2p": {"electrons_per_atom": 5.5, "centre_eV": -3.79, "lower_mark_eV": -6.9, "upper_mark_eV": -0.8}}, "shares_within_0.3_eV_of_the_valence_band_top_percent": {"F 2p": 55, "Pt 5d": 43, "the rest": 1}, "shares_within_0.3_eV_of_the_conduction_band_bottom_percent": {"Pt 5d": 58, "F 2p": 36, "the rest": 7}, "shares_of_the_highest_filled_state_percent": {"F 2p": 61, "Pt 5d": 37, "the rest": 1}, "shares_of_the_lowest_empty_state_percent": {"Pt 5d": 58, "F 2p": 36, "the rest": 6}}, "ground_state": {"method": "r²SCAN", "program": "our DFT code", "energy_above_hull_meV_per_atom": 0, "magnetic_order": "none"}, "run_times": {"this_property": ["Our DFT code, r²SCAN single point with density of states (10 atoms, 6×6×6 k-mesh, 13×13×13 k-mesh for the density of states): 27 s on 16 vCPUs (AMD EPYC)."]}}